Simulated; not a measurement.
{"material": "amorphous Si₆₆Zr₂₂Ba₁₂ oxynitride with 66% N", "nominal_atomic_percent": {"Ba": 4.97, "N": 38.65, "O": 19.91, "Si": 27.35, "Zr": 9.12}, "how_its_cells_were_made": "The learned potential PET-MAD-S 1.6 cooled 6 melts of about 99 atoms (starting temperature 3700 to 4400 K) at 81 to 96 K/ps, with its pressure corrected to DFT's, to 45% of their starting temperature, and then to 300 K in a few ps. VASP, in r²SCAN+rVV10 without spin, then relaxed each glass's atoms and volume at 0 K. Springs kept the hot anions from pairing. So fast a quench leaves more disorder than a real glass has, and the composition may really crystallise or unmix.", "cell": "Number 3 of 6. One cell's values scatter about the glass's.", "atoms_in_the_cell": {"Ba": 4, "N": 38, "O": 19, "Si": 27, "Zr": 9}, "structure": {"method": "A learned potential's quench, last relaxed in r²SCAN+rVV10 by our DFT code.", "cubic_cell_side_angstrom": 10.851, "positions_angstrom": {"Ba": [[10.6, 8.41, 9.55], [2.33, 7.65, 4.79], [5.7, 9.41, 9.63], [5.63, 10.82, 3.59]], "N": [[4.71, 7.68, 7.37], [9.64, 6.4, 5.09], [2.52, 6.1, 8.18], [1.79, 3.07, 1.63], [4.53, 2.29, 5.51], [1.72, 4.92, 5.61], [0.11, 9.05, 4.1], [5.18, 3.85, 0.71], [0.37, 2.73, 9.82], [3.49, 4.86, 2.87], [7.84, 8.21, 3.15], [3.48, 1.7, 10.85], [8.28, 3.93, 9.28], [8.27, 9.99, 8.61], [6.27, 3.72, 6.95], [2.08, 8.77, 7.34], [0.55, 5.21, 2.89], [9.04, 4.19, 3.43], [8.59, 1.51, 10.39], [9.92, 3.64, 0.86], [7.87, 10.79, 1.97], [6.74, 6.98, 5.63], [10.18, 2.62, 5.79], [2.95, 0.62, 8.01], [2.04, 5.69, 0.44], [4.9, 8.29, 4.41], [10.01, 9.02, 1.51], [5.66, 2.4, 9.08], [9.39, 6.32, 1.49], [7.5, 2.27, 4.87], [8.12, 1.79, 7.64], [10.55, 5.55, 8.91], [6.04, 4.02, 3.7], [2.54, 0.14, 2.28], [6.42, 9.75, 6.43], [9.02, 10.81, 5.87], [8.05, 5.85, 7.42], [1.0, 0.16, 5.91]], "O": [[5.69, 5.55, 9.39], [4.63, 9.7, 1.01], [1.97, 10.02, 10.78], [8.35, 6.65, 9.83], [2.73, 3.6, 7.83], [4.56, 6.59, 0.74], [6.85, 5.85, 1.05], [0.26, 1.04, 0.91], [4.18, 2.31, 2.64], [7.59, 8.35, 0.55], [7.56, 2.55, 1.97], [4.18, 5.11, 6.13], [2.57, 8.19, 1.55], [8.9, 8.36, 6.68], [3.23, 7.89, 9.81], [1.71, 2.46, 4.42], [6.06, 1.18, 0.5], [0.52, 10.7, 8.51], [10.58, 0.76, 3.92]], "Si": [[4.83, 3.85, 2.4], [7.68, 3.26, 3.42], [9.86, 4.82, 2.09], [2.73, 5.03, 6.95], [0.42, 2.63, 0.77], [3.04, 7.07, 0.39], [8.43, 6.87, 6.16], [8.88, 5.48, 8.8], [5.54, 5.43, 0.13], [6.04, 3.08, 5.37], [9.44, 3.05, 10.16], [8.46, 0.71, 8.9], [5.07, 2.3, 10.68], [3.06, 9.78, 1.16], [2.95, 1.72, 1.67], [3.11, 7.7, 8.12], [0.56, 1.64, 5.14], [1.72, 10.41, 7.36], [10.48, 10.29, 5.1], [7.62, 1.24, 1.01], [8.04, 9.75, 6.88], [8.1, 6.77, 0.56], [7.09, 3.04, 8.3], [8.74, 1.69, 6.0], [5.6, 8.36, 6.02], [8.31, 9.23, 1.77], [1.98, 4.8, 1.96]], "Zr": [[3.19, 3.73, 4.64], [1.73, 0.9, 9.75], [5.89, 5.8, 7.37], [10.59, 4.6, 4.91], [1.35, 4.77, 9.44], [0.36, 10.39, 2.32], [4.18, 2.17, 7.56], [6.22, 7.04, 3.63], [9.8, 7.5, 3.26]]}}, "density": {"method": "The volume that VASP's r²SCAN+rVV10 gave after the learned potential's quench.", "known_error": "It was 4% from the measured density (root mean square) in 45 oxide glasses and dense films.", "g_per_cm3": 3.85}, "thermal_conductivity": {"method": "Calculated by the harmonic theory of Allen and Feldman, in r²SCAN+rVV10 without spin, by our plane-wave PAW DFT code. That relaxed the cell's atoms again at its volume, to 0.003 eV/Å, and found its force constants by perturbation theory, at 500 eV and Γ. They were interpolated to 4×4×4 wavevectors, with the long-ranged forces of the Born charges. A mode's diffusivity sums its couplings to the others by the heat flux, and we gave that sum's delta function a Gaussian's standard deviation of 1.6 meV, which is four spacings of the lower half of the modes. The modes have Bose–Einstein statistics, and the structure is frozen at every temperature. Anharmonicity, the long free paths of sound waves, any electrons' heat and a film's interfaces are left out.", "known_error": "It usually reads low, and it failed its check on films. For about 55 bulk oxide glasses at room temperature, it gave a median 0.8 of the measured value, and 0.65 to 1.1 for eight in ten. About a quarter of those were measured as diffusivities, which we multiplied by our own heat capacities. For 19 oxide and nitride films the median was 0.8 too, but that range was 0.5 to 1.6, and it predicted the changes between one laboratory's films no better than assuming none. In–Zn and In–Ga–Zn oxides read 0.45 to 0.75, and no oxide of Hf or Zr could be checked. Other temperatures are nearly unchecked, and the cold values can be much lower still, as Si₃N₄'s was at 100 K.", "at_300_k_w_per_m_k": 0.83, "along_x_y_and_z_at_300_k_w_per_m_k": [0.827, 0.892, 0.77], "by_temperature_w_per_m_k": {"100 K": 0.374, "150 K": 0.542, "200 K": 0.666, "250 K": 0.76, "300 K": 0.83, "400 K": 0.925, "500 K": 0.982, "600 K": 1.02}}, "dielectric_response": {"method": "Perturbation theory in r²SCAN+rVV10 by our DFT code, on a shifted 2×2×2 mesh, with the ions' part from the harmonic modes at Γ. One soft mode can dominate that part in a cell.", "known_error": "These weren't themselves checked against measurements. In 356 oxide cells both constants were a median 2% above those of a method in VASP, whose static constant erred by about 25% against measured oxides. That one was 1.6 to 1.8 times too high for five of nine films with much La or Zr, and only 0.4 to 0.6 of the four highest measured constants, those of Nb₂O₅, SrTa₂O₆, LaLuO₃ and a bismuth borate.", "electronic_dielectric_constant": 4.18, "static_dielectric_constant": 11.9, "mean_born_charges_e": {"Ba": 2.81, "N": -2.58, "O": -2.17, "Si": 3.27, "Zr": 4.42}}, "run_times": ["r²SCAN+rVV10 relaxation, perturbation theory with a field and Allen–Feldman sums in our DFT code (97 atoms): 403 s on 16 vCPUs (AMD EPYC)."]}